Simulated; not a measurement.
{"formula": "Cs6GaSb3", "space_group": "P2_1/m", "property": "surface energy and band edges", "of": {"face": "(1 0 -1)", "termination": "Cs, with 2 Cs at 0.76 Å, Sb at 1.54 Å, Cs at 2.18 Å and 2 Sb at 2.55 Å beneath it as cut"}, "method": {"name": "r²SCAN+rVV10 on a slab, with HSE06 for the band edges that are marked so", "program": "dft", "known_error": "In our tests on ten faces, ionisation energies were on average 0.4 eV off in HSE06 and 0.8 in r²SCAN, and up to 1.1 and 1.7 too low (MgO), and seven faces' affinities 0.3 and 0.4 eV off on average, and up to 0.9 and 1.2; the surface energy is untested."}, "notes": ["The band edges are the crystal's own, and leave out the face's states in the gap.", "The cut breaks 10.4 Cs–Sb (3.89 to 4.23 Å) bonds per nm², besides 14.5 Cs–Cs (3.77 to 4.50 Å) contacts, for the two new faces together.", "The slab is bare and stoichiometric. A learned potential (PET-OMat) chose its cut and starting positions, from which r²SCAN+rVV10 relaxed it, with its middle held. A reconstruction may have been missed.", "The values leave out spin–orbit coupling.", "The remaining notes are on the crystal's structure and ground state.", "Without spin–orbit coupling, a narrow gap in r²SCAN+rVV10 of a compound of Sb, Te, Hg or Tl can be too wide as well as too narrow."], "caution": "Some of these results are doubtful; see the notes after them.", "values": {"surface_energy_J_per_m2": 0.24, "ionisation_energy_eV": 1.89, "electron_affinity_eV": 0.89, "ionisation_energy_hse06_eV": 1.99, "electron_affinity_hse06_eV": 0.78, "gap_at_face_eV": 0.73, "empty_surface_states_below_conduction_bottom_eV": 0.26, "tensile_surface_stress_averaged_over_directions_N_per_m": 0.3, "outer_atoms_move_out_from_slab_middle_A": {"Cs": -0.22}}, "structure": {"cell": {"a": 10.785, "b": 6.456, "c": 12.675, "beta": 101.21}, "sites": [["Cs", "2e", 0.0437, 0.25, 0.0789], ["Cs", "2e", 0.0522, 0.25, 0.4455], ["Cs", "2e", 0.3692, 0.25, 0.9811], ["Cs", "2e", 0.378, 0.25, 0.3253], ["Cs", "2e", 0.4018, 0.25, 0.6343], ["Cs", "2e", 0.7406, 0.25, 0.2162], ["Ga", "2e", 0.8249, 0.25, 0.7206], ["Sb", "2e", 0.0714, 0.25, 0.7675], ["Sb", "2e", 0.6901, 0.25, 0.876], ["Sb", "2e", 0.7127, 0.25, 0.5178]], "relaxed_in": "r²SCAN+rVV10", "starting_structure": "a measured one from the Crystallography Open Database", "slab": {"atoms": 60, "thickness_A": 26.9, "surface_cell": {"a": 6.46, "b": 14.96, "gamma": 90.0}}}, "ground_state": {"method": "r²SCAN+rVV10", "program": "dft", "energy_above_hull_meV_per_atom": 0, "magnetic_order": "none"}, "notes_on_the_results": {"notes": ["The lowest of the face's empty states lies only 1.15 eV under the vacuum level, and so may reach well outside the face.", "Another cut of this face gives 0.35 J/m²."]}, "run_times": {"this_property": ["The learned potential PET-OMat, first guess at the structure, which DFT may not use (20 atoms): 11 s on 4 vCPUs (AMD EPYC).", "The learned potential PET-OMat, screening and relaxations of candidate slabs, 3 runs (at most 128 atoms): from 59 s (1 face) to 10 min (16 faces) on 16 vCPUs (AMD EPYC), summing to 12 min.", "r²SCAN+rVV10 relaxation in a fixed cell, 8 runs (cell with vacuum): from 16 s (20 atoms, 6 k-points, 4 steps) to 97 s (60 atoms, 8 k-points, 6 steps) on 16 vCPUs (AMD EPYC), summing to 6.8 min.", "r²SCAN+rVV10 single point, 13 runs: from 13 s (20 atoms, 45 k-points) to 68 s (60 atoms, 10 k-points, cell with vacuum) on 16 vCPUs (AMD EPYC), summing to 6.3 min.", "r²SCAN+rVV10 single point, 2 runs (20 atoms, 6 k-points, cell with vacuum): 31 to 36 s each on 4 vCPUs (AMD EPYC).", "r²SCAN+rVV10 single point with band energies, 5 runs: from 12 s (20 atoms, 30 k-points, bands at 1 k-point) to 2.6 min (60 atoms, 10 k-points, bands at 14 k-points, cell with vacuum) on 16 vCPUs (AMD EPYC), summing to 7.1 min.", "r²SCAN+rVV10 single point with band energies (20 atoms, 12 k-points, bands at 1 k-point): 16 s on 4 vCPUs (AMD EPYC).", "HSE06 single point with band energies (20 atoms, 12 k-points, bands at 2 k-points): 31 s on 32 vCPUs (AMD EPYC).", "HSE06 single point, 4 runs (6 k-points, cell with vacuum): from 52 s (20 atoms) to 3.7 min (40 atoms) on 16 vCPUs (AMD EPYC), summing to 9.3 min.", "Together these used 11 vCPU-hours.", "These runs were for 4 cuts of its faces together."]}}